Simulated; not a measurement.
{"formula": "BaZr(BO3)2", "space_group": "R-3c", "property": "surface energy and band edges", "of": {"face": "(0 1 -1 2)", "termination": "O, with half a plane of Ba at 0.26 Å and B at 1.29 Å beneath it as cut"}, "method": {"name": "r²SCAN on a slab, with HSE06 for the band edges that are marked so", "program": "dft", "known_error": "In our tests on ten faces, ionisation energies were on average 0.4 eV off in HSE06 and 0.8 in r²SCAN, and up to 1.1 and 1.7 too low (MgO), and seven faces' affinities 0.3 and 0.4 eV off on average, and up to 0.9 and 1.2; the surface energy is untested."}, "notes": ["The band edges are the crystal's own, and leave out the face's states in the gap.", "The cut isn't flat, but goes round some atoms.", "The cut breaks 19.8 Ba–O (2.79 to 3.30 Å) and 6.6 Zr–O (2.09 Å) bonds per nm², for the two new faces together.", "The slab is bare and stoichiometric. A learned potential (PET-OMat) chose its cut and starting positions, from which r²SCAN relaxed it, with its middle held. A reconstruction may have been missed.", "The remaining notes are on the crystal's structure and ground state.", "The gap in r²SCAN is typically 20 to 30% too narrow, by our tests."], "caution": "Some of these results are doubtful; see the notes after them.", "structure": {"cell": {"a": 5.173, "c": 34.048}, "sites": [["Ba", "6a", 0, 0, 0.25], ["Zr", "6b", 0, 0, 0], ["B", "12c", 0, 0, 0.1309], ["O", "36f", 0.0347, 0.459, 0.2968]], "relaxed_in": "r²SCAN", "starting_structure": "a measured one from the Crystallography Open Database", "slab": {"atoms": 100, "thickness_A": 21.7, "surface_cell": {"a": 5.17, "b": 11.74, "gamma": 90.0}}}, "values": {"surface_energy_J_per_m2": 0.86, "ionisation_energy_eV": 6.32, "electron_affinity_eV": 1.46, "ionisation_energy_hse06_eV": 7.16, "electron_affinity_hse06_eV": 1.12, "gap_at_face_eV": 4.25, "filled_surface_states_above_valence_top_eV": 0.6, "tensile_surface_stress_averaged_over_directions_N_per_m": 0.6, "outer_atoms_move_out_from_slab_middle_A": {"O": {"least": -0.72, "greatest": -0.16}}}, "ground_state": {"method": "r²SCAN", "program": "dft", "energy_above_hull_meV_per_atom": 0, "magnetic_order": "none"}, "notes_on_the_results": {"notes": ["Relaxing moves O atoms by up to 2.4 Å, so the values are of a face that has rearranged, and may no longer end as it was cut."]}, "run_times": {"this_property": ["The learned potential PET-OMat, first guess at the structure, which DFT may not use (20 atoms): 9 s on 4 vCPUs (Intel Xeon).", "The learned potential PET-OMat, screening and relaxations of candidate slabs, 3 runs (at most 128 atoms): from 95 s (1 face) to 27 min (13 faces) on 16 vCPUs (AMD EPYC), summing to 33 min.", "r²SCAN relaxation in a fixed cell, 2 runs (8 k-points, cell with vacuum): 82 s (40 atoms, 6 steps) and 2.7 min (60 atoms, 7 steps) on 4 vCPUs (Intel Xeon 6975P-C).", "r²SCAN relaxation in a fixed cell, 2 runs (8 k-points, cell with vacuum): 7 s (100 atoms, 8 steps) and 8 s (80 atoms, 12 steps) on one H100 GPU.", "r²SCAN relaxation in a fixed cell, 2 runs (8 k-points, cell with vacuum): 87 s (60 atoms, 9 steps) and 2.7 min (100 atoms, 11 steps) on 16 vCPUs (Intel Xeon).", "r²SCAN single point, 9 runs: from 14 s (20 atoms, 56 k-points) to 3.1 min (100 atoms, 8 k-points, cell with vacuum) on 4 vCPUs, summing to 10 min.", "r²SCAN single point, 3 runs (cell with vacuum): from 16 s (60 atoms, 6 k-points) to 84 s (100 atoms, 8 k-points) on 16 vCPUs, summing to 2.1 min.", "r²SCAN single point with band energies, 3 runs (cell with vacuum): from 1.9 min (100 atoms, 8 k-points, bands at 22 k-points) to 2.1 min (100 atoms, 8 k-points, bands at 18 k-points) on 16 vCPUs (Intel Xeon), summing to 5.9 min.", "r²SCAN single point with band energies, 2 runs (20 atoms, bands at 1 k-point): 7 s (32 k-points) and 8 s (25 k-points) on 4 vCPUs (Intel Xeon).", "HSE06 single point with band energies (20 atoms, 25 k-points, bands at 1 k-point): 22 s on 16 vCPUs (Intel Xeon).", "HSE06 single point, 3 runs (cell with vacuum): from 78 s (60 atoms, 3 k-points) to 5.5 min (60 atoms, 6 k-points) on 16 vCPUs (Intel Xeon), summing to 8.2 min.", "Together these used 15 vCPU-hours and 14 s of an H100.", "These runs were for 3 cuts of its faces together."]}}